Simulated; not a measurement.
{"material": "amorphous Zn₆₇In₃₃ oxide", "nominal_atomic_percent": {"In": 15.24, "O": 53.81, "Zn": 30.95}, "how_its_cells_were_made": "The learned potential PET-MAD-S 1.6 cooled 6 melts of about 102 atoms (starting temperature 2700 to 3300 K) at 59 to 73 K/ps, with its pressure corrected to DFT's, to 45% of their starting temperature, and then to 300 K in a few ps. VASP, in r²SCAN+rVV10 without spin, then relaxed each glass's atoms and volume at 0 K. Springs kept the hot anions from pairing. So fast a quench leaves more disorder than a real glass has, and the composition may really crystallise or unmix.", "cell": "Number 6 of 6. One cell's values scatter about the glass's.", "atoms_in_the_cell": {"In": 16, "O": 56, "Zn": 32}, "structure": {"method": "A learned potential's quench, last relaxed in r²SCAN+rVV10 by our DFT code.", "cubic_cell_side_angstrom": 10.833, "positions_angstrom": {"In": [[8.23, 6.93, 0.72], [6.83, 3.69, 5.57], [8.92, 0.29, 4.78], [1.47, 2.32, 4.62], [1.16, 5.36, 3.9], [7.85, 8.26, 6.31], [8.2, 10.77, 8.65], [5.71, 0.58, 6.29], [4.32, 6.16, 6.01], [5.21, 1.24, 9.58], [0.62, 0.0, 2.52], [1.79, 2.32, 9.84], [0.59, 7.52, 0.68], [5.87, 4.72, 0.44], [5.82, 9.18, 3.9], [8.18, 10.69, 1.1]], "O": [[1.39, 4.22, 0.05], [2.43, 0.75, 3.44], [8.19, 1.95, 1.71], [1.7, 9.33, 6.71], [10.44, 4.13, 2.82], [2.61, 6.73, 4.84], [6.18, 4.62, 7.53], [8.34, 8.85, 0.06], [6.04, 7.53, 5.44], [2.34, 3.73, 3.26], [6.38, 10.65, 2.44], [3.8, 0.42, 0.27], [7.13, 10.16, 5.33], [10.55, 1.44, 3.94], [3.27, 4.61, 6.98], [9.27, 0.8, 10.24], [7.66, 2.07, 4.35], [4.15, 8.84, 2.63], [3.66, 2.51, 8.82], [6.59, 10.73, 10.38], [10.51, 6.57, 4.73], [0.8, 6.66, 7.46], [6.3, 3.03, 10.15], [1.83, 6.5, 2.03], [4.08, 5.28, 10.1], [6.84, 1.38, 7.91], [7.76, 4.94, 1.43], [8.68, 6.61, 7.3], [4.47, 10.73, 8.0], [4.89, 2.64, 2.11], [0.78, 9.61, 0.79], [8.74, 4.11, 9.55], [6.78, 7.6, 2.58], [9.61, 0.78, 6.82], [9.4, 10.16, 2.82], [6.88, 9.11, 7.97], [9.91, 9.33, 8.53], [0.58, 3.38, 8.42], [4.02, 7.41, 7.72], [4.54, 5.52, 1.86], [1.39, 1.63, 1.07], [1.18, 9.12, 3.86], [1.54, 0.3, 9.26], [4.97, 8.42, 0.01], [5.11, 2.4, 5.65], [9.61, 9.08, 5.48], [4.44, 9.88, 5.42], [8.65, 3.67, 6.73], [2.24, 8.01, 10.03], [9.82, 7.15, 2.12], [0.56, 3.98, 5.62], [6.74, 6.46, 10.08], [8.05, 5.14, 4.5], [5.3, 4.95, 4.6], [2.28, 1.32, 6.23], [10.14, 6.51, 10.21]], "Zn": [[4.97, 8.98, 7.22], [10.58, 4.64, 9.76], [10.74, 10.05, 6.92], [4.12, 7.15, 9.7], [7.55, 5.67, 8.54], [7.51, 3.14, 8.35], [2.54, 9.89, 10.58], [9.16, 2.73, 3.23], [10.07, 7.39, 8.48], [3.34, 1.5, 1.88], [5.13, 10.08, 1.07], [9.07, 5.48, 2.9], [0.88, 3.33, 1.7], [2.84, 5.32, 0.79], [2.63, 10.26, 4.9], [1.37, 4.81, 7.24], [2.62, 7.92, 3.22], [5.03, 7.37, 1.66], [4.29, 4.06, 3.26], [10.71, 10.39, 10.03], [3.55, 2.69, 6.75], [6.65, 8.64, 9.87], [10.21, 2.6, 7.08], [6.58, 6.24, 3.88], [6.46, 1.77, 2.77], [2.59, 0.08, 7.68], [8.24, 3.06, 0.21], [2.11, 7.92, 8.11], [10.03, 8.36, 3.64], [4.54, 4.3, 8.54], [0.98, 7.72, 5.66], [9.46, 5.32, 5.92]]}}, "density": {"method": "The volume that VASP's r²SCAN+rVV10 gave after the learned potential's quench.", "known_error": "It was 4% from the measured density (root mean square) in 45 oxide glasses and dense films.", "g_per_cm3": 6.3}, "thermal_conductivity": {"method": "Calculated by the harmonic theory of Allen and Feldman, in r²SCAN+rVV10 without spin, by our plane-wave PAW DFT code. That relaxed the cell's atoms again at its volume, to 0.003 eV/Å, and found its force constants by perturbation theory, at 500 eV and Γ. They were interpolated to 4×4×4 wavevectors, with the long-ranged forces of the Born charges. A mode's diffusivity sums its couplings to the others by the heat flux, and we gave that sum's delta function a Gaussian's standard deviation of 0.92 meV, which is four spacings of the lower half of the modes. The modes have Bose–Einstein statistics, and the structure is frozen at every temperature. Anharmonicity, the long free paths of sound waves, any electrons' heat and a film's interfaces are left out.", "known_error": "It usually reads low, and it failed its check on films. For about 55 bulk oxide glasses at room temperature, it gave a median 0.8 of the measured value, and 0.65 to 1.1 for eight in ten. About a quarter of those were measured as diffusivities, which we multiplied by our own heat capacities. For 19 oxide and nitride films the median was 0.8 too, but that range was 0.5 to 1.6, and it predicted the changes between one laboratory's films no better than assuming none. In–Zn and In–Ga–Zn oxides read 0.45 to 0.75, and no oxide of Hf or Zr could be checked. Other temperatures are nearly unchecked, and the cold values can be much lower still, as Si₃N₄'s was at 100 K.", "at_300_k_w_per_m_k": 0.855, "along_x_y_and_z_at_300_k_w_per_m_k": [0.805, 0.902, 0.859], "by_temperature_w_per_m_k": {"100 K": 0.496, "150 K": 0.645, "200 K": 0.744, "250 K": 0.811, "300 K": 0.855, "400 K": 0.908, "500 K": 0.936, "600 K": 0.952}}, "dielectric_response": {"method": "Perturbation theory in r²SCAN+rVV10 by our DFT code, on a shifted 2×2×2 mesh, with the ions' part from the harmonic modes at Γ. One soft mode can dominate that part in a cell.", "known_error": "These weren't themselves checked against measurements. In 356 oxide cells both constants were a median 2% above those of a method in VASP, whose static constant erred by about 25% against measured oxides. That one was 1.6 to 1.8 times too high for five of nine films with much La or Zr, and only 0.4 to 0.6 of the four highest measured constants, those of Nb₂O₅, SrTa₂O₆, LaLuO₃ and a bismuth borate.", "electronic_dielectric_constant": 4.52, "static_dielectric_constant": 15.6, "mean_born_charges_e": {"In": 3.24, "O": -2.13, "Zn": 2.12}}, "run_times": ["r²SCAN+rVV10 relaxation, perturbation theory with a field and Allen–Feldman sums in our DFT code (104 atoms): 749 s on 16 vCPUs (AMD EPYC)."]}